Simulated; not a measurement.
{"formula": "Pb2CuPuO8", "space_group": "C2/m", "property": "magnetic ground state among collinear orders", "method": {"name": "r²SCAN+U (U = 3 eV on Cu)", "program": "dft", "known_error": "It can choose the wrong order, or give one to a crystal that really has none, and on three antiferromagnets of divalent Cu in our tests, r²SCAN with a U made the strongest coupling 1.3 to 1.9 times the measured one."}, "notes": ["The moments are spins alone, and a site's is that within a sphere whose radius is about 0.4 of its atom's shortest bond.", "A label such as O2 counts that element's sites, in the structure's order.", "The values with spin–orbit coupling rest on a further run, with no atom moved and the spins started along c. All the others leave it out. A small change in an actinide's spin doesn't show that the coupling matters little.", "A partly filled 5f shell has several states in r²SCAN, and a calculation can end in one that is up to 0.1 eV per atom above the lowest, with another gap and another ranking of the magnetic orders.", "The moments on plutonium are the spins alone, without the orbital moment, which opposes the spin and is usually as large or larger. The real moments on plutonium, and their order, may be quite different, or they may vanish.", "r²SCAN puts the filled 5f levels of plutonium too high and the empty ones too low, so the real gap may be much wider than r²SCAN's, as it was by 1.5 to 2 eV in our tests of three dioxides.", "Where Cu is beyond divalent, the gap and the moments can be false: r²SCAN with a U gave both to LaCuO₃, whose films are paramagnetic metals (Wang et al., arXiv:2504.07369, 2025)."], "caution": "Some of these results are doubtful; see the notes after them.", "values": {"magnetic_order": "antiferromagnetic", "kind_of_order_is_decided_in_this_method": true, "net_moment_μB_per_formula_unit": 0.0, "site_moments_μB": {"Cu": [0.66, -0.66], "Pu": [1.75, -1.75], "O2": [0.03, -0.03], "O3": [0.09, -0.09], "O4": [0.1, -0.1]}, "with_spin_orbit": {"sizes_of_spin_moments_μB": {"Cu": 0.66, "Pu": 1.61}}, "without_it_on_the_same_k_points": {"sizes_of_spin_moments_μB": {"Cu": 0.66, "Pu": 1.75}}, "list_of_orders": [{"order": "the ground state's order (spins opposed in all of the Cu–Pu pairs at 3.25 Å and half of the Cu–Cu pairs at 5.08 Å)", "energy_meV_per_magnetic_atom": -11.1}, {"order": "spins opposed in half of the Cu–Pu pairs at 3.25 Å and half of the Cu–Cu pairs at 5.08 Å", "energy_meV_per_magnetic_atom": -4.8}, {"order": "spins opposed in all of the Cu–Pu pairs at 3.25 Å and all of the Cu–Cu pairs at 5.08 Å", "energy_meV_per_magnetic_atom": 0.0}, {"order": "Cu opposed to Pu (spins opposed in all of the Cu–Pu pairs at 3.25 Å and none of the Cu–Cu pairs at 5.08 Å)", "energy_meV_per_magnetic_atom": 0}]}, "structure": {"cell": {"a": 7.356, "b": 7.011, "c": 6.502, "beta": 96.38}, "sites": [["Pb", "4i", 0.4581, 0, 0.2374], ["Cu", "2a", 0, 0, 0], ["Pu", "2c", 0, 0, 0.5], ["O", "4g", 0, 0.296, 0], ["O", "4h", 0, 0.3102, 0.5], ["O", "4i", 0.1688, 0, 0.2424], ["O", "4i", 0.1992, 0, 0.6955]], "relaxed_in": "r²SCAN+U (U = 3 eV on Cu)", "starting_structure": "a calculated one from the Alexandria database"}, "ground_state": {"method": "r²SCAN+U", "program": "dft", "energy_above_hull_meV_per_atom": 48}, "notes_on_the_results": {"notes": ["By their coarse meshes of k-points, the list's energies can be several meV off.", "Spins are opposed in all of the Cu–Pu pairs at 3.25 Å. The spins form alternating (1 1 −2) layers, 2.8 Å apart.", "This is the lowest state found from ten collinear starts. The list's distances and energies, per Cu or Pu atom, are from rougher runs with fewer k-points, on the structure relaxed from parallel spins. With the two compared states relaxed and with the full k-points, this state lies 11.4 meV per Cu or Pu atom below the state that parallel spins led to. Some spins of a parallel start turned over by themselves, so there is no relaxed parallel state to compare with. The list leaves out further states, from +1.8 up.", "The electrons with a U may settle in several states, and this is the lowest that a search found in this cell."]}}